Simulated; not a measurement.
{"formula": "As2Se2S", "space_group": "C2/m", "property": "shifts of the vibrations at Γ with pressure", "method": {"name": "harmonic modes at Γ, from force constants by displacements in r²SCAN+rVV10, in cells with 2% less and more volume, with the shape and atoms relaxed", "program": "The DFT code, with our own scripts for the modes and their slopes", "known_error": "In our tests on 14 insulators without moments, half of 62 measured slopes, all under 10 cm⁻¹ per GPa, were met within 0.4, and nine in ten within 1.1."}, "notes": ["A Grüneisen parameter is −d ln ν/d ln V, and a slope is that times the frequency over the bulk modulus, both at zero pressure and 0 K.", "Under 50 cm⁻¹ neither a Grüneisen parameter nor a slope counts as a value, since a small error in the forces can change them much.", "In our tests, two codes' Grüneisen parameters differed by up to 0.15 for lines above 170 cm⁻¹, and mostly by up to 0.4 for those from 90 to 150, and none under 90 was compared. For a line near 90 cm⁻¹ that pressure softens fast, they were −5.9 and −4.4.", "Polar modes are taken at their transverse frequencies.", "The cell's angles change too, so the axes' changes needn't add up to the volume's."], "caution": "The crystal's structure or ground state is in some doubt; see the notes after the results.", "structure": {"cell": {"a": 20.328, "b": 3.684, "c": 6.697, "beta": 108.7}, "sites": [["As", "4i", 0.1452, 0, 0.3189], ["As", "4i", 0.3272, 0, 0.1258], ["Se", "4i", 0.0879, 0, 0.9375], ["Se", "4i", 0.4243, 0, 0.597], ["S", "4i", 0.2545, 0, 0.7811]], "relaxed_in": "r²SCAN+rVV10", "starting_structure": "a calculated one from the Alexandria database"}, "values": {"highest_mode_slope_cm-1_per_GPa": -31.6, "highest_mode_gruneisen_parameter": -1.64, "least_gruneisen_parameter_of_modes_from_50_cm-1": -1.64, "modes": [{"frequency_cm-1": 47, "symmetry": "Ag", "allowed_in": "Raman", "gruneisen_parameter": null, "slope_cm-1_per_GPa": null, "kinetic_energy_and_motion": "Se 67%, As 29%"}, {"frequency_cm-1": 50, "symmetry": "Bg", "allowed_in": "Raman", "gruneisen_parameter": null, "slope_cm-1_per_GPa": null, "kinetic_energy_and_motion": "As 59%, Se 40%"}, {"frequency_cm-1": 57, "symmetry": "Ag", "allowed_in": "Raman", "gruneisen_parameter": 1.7, "slope_cm-1_per_GPa": 5.7, "kinetic_energy_and_motion": "As 53%, Se 46%"}, {"frequency_cm-1": 59, "symmetry": "Bu", "allowed_in": "infrared", "gruneisen_parameter": 2.3, "slope_cm-1_per_GPa": 7.9, "kinetic_energy_and_motion": "As 49%, Se 46%"}, {"frequency_cm-1": 71, "symmetry": "Au", "allowed_in": "infrared", "gruneisen_parameter": 2.4, "slope_cm-1_per_GPa": 10.1, "kinetic_energy_and_motion": "As 75%, Se 25%"}, {"frequency_cm-1": 75, "symmetry": "Bg", "allowed_in": "Raman", "gruneisen_parameter": 1.8, "slope_cm-1_per_GPa": 7.8, "kinetic_energy_and_motion": "As 82%, Se 18%"}, {"frequency_cm-1": 94, "symmetry": "Ag", "allowed_in": "Raman", "gruneisen_parameter": 1.0, "slope_cm-1_per_GPa": 5.4, "kinetic_energy_and_motion": "Se 68%, As 31%"}, {"frequency_cm-1": 98, "symmetry": "Au", "allowed_in": "infrared", "gruneisen_parameter": 0.7, "slope_cm-1_per_GPa": 4.2, "kinetic_energy_and_motion": "Se 61%, As 33%; stretches As–Se"}, {"frequency_cm-1": 99, "symmetry": "Bu", "allowed_in": "infrared", "gruneisen_parameter": 1.2, "slope_cm-1_per_GPa": 6.8, "kinetic_energy_and_motion": "Se 66%, As 32%"}, {"frequency_cm-1": 114, "symmetry": "Ag", "allowed_in": "Raman", "gruneisen_parameter": 0.8, "slope_cm-1_per_GPa": 5.4, "kinetic_energy_and_motion": "Se 54%, As 46%"}, {"frequency_cm-1": 122, "symmetry": "Bg", "allowed_in": "Raman", "gruneisen_parameter": -0.2, "slope_cm-1_per_GPa": -1.6, "kinetic_energy_and_motion": "Se 81%; stretches As–Se"}, {"frequency_cm-1": 130, "symmetry": "Bu", "allowed_in": "infrared", "gruneisen_parameter": 1.5, "slope_cm-1_per_GPa": 11.5, "kinetic_energy_and_motion": "As 44%, Se 40%, S 15%"}, {"frequency_cm-1": 133, "symmetry": "Ag", "allowed_in": "Raman", "gruneisen_parameter": 0.4, "slope_cm-1_per_GPa": 3.3, "kinetic_energy_and_motion": "As 61%, Se 27%"}, {"frequency_cm-1": 153, "symmetry": "Au", "allowed_in": "infrared", "gruneisen_parameter": -0.6, "slope_cm-1_per_GPa": -5.3, "kinetic_energy_and_motion": "Se 42%, As 37%, S 21%; stretches As–Se"}, {"frequency_cm-1": 164, "symmetry": "Ag", "allowed_in": "Raman", "gruneisen_parameter": 0.1, "slope_cm-1_per_GPa": 0.5, "kinetic_energy_and_motion": "S 45%, As 31%, Se 24%; stretches As–S and As–Se"}, {"frequency_cm-1": 164, "symmetry": "Bg", "allowed_in": "Raman", "gruneisen_parameter": -0.6, "slope_cm-1_per_GPa": -5.8, "kinetic_energy_and_motion": "Se 54%, As 46%; stretches As–Se"}, {"frequency_cm-1": 176, "symmetry": "Bu", "allowed_in": "infrared", "gruneisen_parameter": 0.53, "slope_cm-1_per_GPa": 5.5, "kinetic_energy_and_motion": "Se 55%, S 28%, As 18%; stretches As–Se"}, {"frequency_cm-1": 189, "symmetry": "Au", "allowed_in": "infrared", "gruneisen_parameter": 0.81, "slope_cm-1_per_GPa": 9.0, "kinetic_energy_and_motion": "S 64%, Se 25%; stretches As–S"}, {"frequency_cm-1": 195, "symmetry": "Bg", "allowed_in": "Raman", "gruneisen_parameter": 0.47, "slope_cm-1_per_GPa": 5.4, "kinetic_energy_and_motion": "S 88%"}, {"frequency_cm-1": 211, "symmetry": "Bu", "allowed_in": "infrared", "gruneisen_parameter": -0.9, "slope_cm-1_per_GPa": -11.1, "kinetic_energy_and_motion": "As 40%, S 31%, Se 29%; stretches As–Se and As–S"}, {"frequency_cm-1": 217, "symmetry": "Ag", "allowed_in": "Raman", "gruneisen_parameter": -0.04, "slope_cm-1_per_GPa": -0.6, "kinetic_energy_and_motion": "S 45%, Se 29%, As 26%; stretches As–Se"}, {"frequency_cm-1": 242, "symmetry": "Ag", "allowed_in": "Raman", "gruneisen_parameter": -0.57, "slope_cm-1_per_GPa": -8.1, "kinetic_energy_and_motion": "As 55%, Se 41%; stretches As–Se"}, {"frequency_cm-1": 248, "symmetry": "Bu", "allowed_in": "infrared", "gruneisen_parameter": -0.41, "slope_cm-1_per_GPa": -6.0, "kinetic_energy_and_motion": "Se 49%, As 44%; stretches As–Se"}, {"frequency_cm-1": 252, "symmetry": "Ag", "allowed_in": "Raman", "gruneisen_parameter": -0.43, "slope_cm-1_per_GPa": -6.3, "kinetic_energy_and_motion": "As 40%, Se 38%, S 22%; stretches As–Se"}, {"frequency_cm-1": 260, "symmetry": "Bu", "allowed_in": "infrared", "gruneisen_parameter": 0.1, "slope_cm-1_per_GPa": 1.6, "kinetic_energy_and_motion": "As 54%, S 27%, Se 19%; stretches As–Se and As–S"}, {"frequency_cm-1": 304, "symmetry": "Ag", "allowed_in": "Raman", "gruneisen_parameter": -1.56, "slope_cm-1_per_GPa": -27.8, "kinetic_energy_and_motion": "S 66%, As 28%; stretches As–S"}, {"frequency_cm-1": 328, "symmetry": "Bu", "allowed_in": "infrared", "gruneisen_parameter": -1.64, "slope_cm-1_per_GPa": -31.6, "kinetic_energy_and_motion": "S 66%, As 31%; stretches As–S"}], "bulk_modulus_GPa": 17, "percent_change_of_axes_for_1_percent_of_volume": {"a": 0.48, "b": 0.03, "c": 0.45}}, "ground_state": {"method": "r²SCAN+rVV10", "program": "dft", "energy_above_hull_meV_per_atom": 39, "magnetic_order": "none"}, "notes_on_the_results": {"notes": ["A separate calculation of its harmonic spectrum, by frozen waves, found no imaginary mode at its own wavevectors.", "The remaining notes are on the crystal's structure and ground state.", "The crystal's relaxation moved far from the starting structure.", "Another structure of this formula, one from our own calculations in space group P1, whose strongest bonds, judged by their lengths, form layers, lies 38 meV per atom below the crystal.", "At its size, the gap in r²SCAN+rVV10 is typically 20 to 40% too narrow, by our tests, and can be under half the real one."]}, "run_times": {"this_property": ["r²SCAN+rVV10 relaxation in a fixed cell, 9 runs (10 atoms, 160 k-points): from 8 s (1 step) to 35 s (8 steps) on 16 vCPUs (AMD EPYC), summing to 3.0 min.", "r²SCAN+rVV10 finite-difference Γ-point phonons with their ground state, 4 runs (10 atoms): from 5.4 min (135 k-points) to 8.1 min (405 k-points) on 16 vCPUs (Intel Xeon), summing to 29 min.", "Together these used 8.5 vCPU-hours."]}}